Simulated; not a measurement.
{"property": "core-level binding energies and their shifts (XPS)", "surface": "chlorinated α-Al₂O₃(0001), with 5.1 terminal Cl and 5.1 bridging OH per nm²", "species": "What this step leaves on the surface.", "step": "First ligand exchange, on chlorinated α-Al₂O₃(0001), with 5.1 terminal Cl and 5.1 bridging OH per nm²: Zr(NMe₂)₄ binds at O–H and loses NMe₂ as HNMe₂", "equation": "O–H* + Zr(NMe₂)₄ → O–Zr(NMe₂)₃* + HNMe₂", "notation": "A star marks what is bound to the surface. NMe₂ is dimethylamido.", "molecules": ["Zr(NMe₂)₄, tetrakis(dimethylamido)zirconium (TDMAZ)", "HNMe₂, dimethylamine"], "structure_from": "r²SCAN+rVV10 in our DFT code relaxed it, after a search with a learned potential. In that functional the step's energy is -1.06 eV, where a negative one is downhill. That doesn't show that the step occurs, and the product may have lower forms.", "series": ["Core levels after a step on several surfaces: Zr(NMe₂)₄ binds at X–H and loses NMe₂ as HNMe₂, changing the surface", "Core levels after a step on chlorinated α-Al₂O₃(0001), with 5.1 terminal Cl and 5.1 bridging OH per nm²: M(NMe₂)₄ binds at O–H and loses NMe₂ as HNMe₂, changing the central atom M", "Core levels after a step on chlorinated α-Al₂O₃(0001), with 5.1 terminal Cl and 5.1 bridging OH per nm²: ZrL₄ binds at O–H and loses L as HL, changing the ligand L", "Core levels after a step on chlorinated α-Al₂O₃(0001), with 5.1 terminal Cl and 5.1 bridging OH per nm²: a precursor of Zr binds at O–H and loses NMe₂ as HNMe₂, changing the rest of the precursor"], "slab": "The slab was cut from the bulk crystal, with 4 Al–O₃–Al layers, of which the lowest is held. One HCl was split at each outer Al. Its back has the same ending, which is held too. Here its cell has 14 Cl, 56 Al, 84 O, 31 H, Zr, 6 C and 3 N in all, on 1.37 nm², which makes 0.73 of the added species per nm².", "definition": "A binding energy is the energy that takes one electron out of that atom's core shell, with the other electrons relaxed and the nuclei held, as in the main line of an X-ray photoelectron spectrum (XPS). It counts from the clean face's vacuum level, with the substrate's own lines held where they are on the clean face, as spectra are aligned in practice. A measured spectrum counts from the sample's Fermi level, and so lies several eV lower, so it's the distances between the lines here, the substrate's included, that compare with one. A shift is this line less the other, so that a positive one is a higher binding energy. Its initial-state part is the change in the depth of the shell's Kohn–Sham level without a hole, and its final-state part is the rest, which is negative where the hole is better screened. Satellites, multiplets and vibrations are left out.", "method": "Plane-wave PAW DFT in VASP 6.6.1, in r²SCAN, HSE06 and PBEsol, all on that one structure, with a cutoff of 450 eV, real-space projectors, Gaussian smearing of 0.05 eV, the Γ point, and the Coulomb kernel cut off across the vacuum. The PAW files are Cl_GW, Al_GW, O, H, Zr_sv, C and N_GW. Each energy is the difference of two self-consistent total energies, with and without the hole (ΔSCF). The hole is spherical and has no spin, and the rest of the core is frozen. The runs have no spin. The electron leaves the slab. Our own classical correction turns the thin slab, with a hole in every cell, into a thick solid with one hole. It treats the hole as a charge in a layered dielectric (after Komsa and Pasquarello, Phys. Rev. Lett. 110, 095505, 2013), whose permittivity is the slab's own answer to a field in r²SCAN. With a hole the bands' fillings are held, with few or no empty bands, so VASP's warnings of too few bands and of their order are expected. The energy is minimised until a step gains under 3 meV, or for at most 16 steps (twice, if those still gain over 30), in PBEsol from the ground state's orbitals, and then in each other functional from the last one's. That aims at the state which grows out of the ground state, though where the hole pulls an empty level down, electrons can drift into it. Charges are Bader's, from critic2, and count the hole's own. They're only a rough guide to a shift, since a hole makes its atom's basin swell, and the border between two atoms of one element moves easily. So a species' gain of Bader electrons overstates what the hole draws from the slab, most of all where its atom is bonded to the surface. A bond here is a distance within about 0.4 Å of the sum of two covalent radii.", "scale": "The calculation gives only differences, so each functional is made to match one measured line of each element, which no shift depends on: Zr 3d5/2 at 178.8 eV from the Fermi level in zirconium (as given by the X-Ray Data Booklet), with HSE06 made to match r²SCAN on ZrCl4 gas instead; N 1s at 405.52 eV in NH3 gas (as given by Jana and Herbert, 2023); C 1s at 290.84 eV in CH4 gas (as given by Wang and Chong, 2025); O 1s at 539.9 eV in H2O gas (as given by Ozaki et al., 2016); Al 2p3/2 at 72.7 eV from the Fermi level in aluminium (as given by Preobrajenski et al., 2021), with HSE06 made to match r²SCAN on AlCl3 gas instead; Cl 2p3/2 at 207.39 eV in HCl gas (as given by Beach, 1985). ", "known_errors": "Our lab check was on OH, water and small molecules on oxides, half of them on TiO₂. r²SCAN missed 14 measured shifts between two lines of one element in one sample by 0.30 eV on average, or 11% of their mean size (HSE06 by 0.31 eV and PBEsol by 0.29 eV), and by 1.1 at most, and had the right sign in 14 of the 14 of 0.2 eV or more. It missed 4 distances between lines of unlike elements by 0.34 eV on average, or 0.16% (HSE06 by 0.26 eV and PBEsol by 0.53 eV), and by 0.5 at most. That met our own marks. It had no case like this one, with such a species on this sort of substrate, so these values' errors may be larger. A transition metal's own line in a compound is less sure: r²SCAN missed 6 measured shifts of Ti, Cr, Fe and Co between gases by 0.45 eV on average, or 18% (HSE06 by 0.30 eV). The scale of Zr and Al is set in a metallic crystal, and carries over to other materials less well. On such scales r²SCAN's binding energies of gases were off from measurements by -0.1 to +0.1 eV for Sn, -1.2 to -0.3 eV for Ti, -1.1 to -0.3 eV for Cr, +0.3 to +0.4 eV for Fe and +0.2 to +0.9 eV for Co (at most 0.3%), and no other element was tested. A distance between such a line and another element's has that error too, and shifts between like compounds should be surer. On the molecules by which we chose the PAW files, r²SCAN's shifts differed on average from those of all-electron PySCF, whose whole core relaxes, by 0.05 eV for Zr (2%; 4 molecules; 0.05 eV in the final-state part alone), 0.04 eV for N (1%; 8 molecules; 0.02 eV in the final-state part alone), 0.05 eV for C (1%; 10 molecules; 0.03 eV in the final-state part alone), 0.03 eV for O (2%; 8 molecules; 0.05 eV in the final-state part alone), 0.15 eV for Al (6%; 6 molecules; 0.09 eV in the final-state part alone) and 0.09 eV for Cl (3%; 7 molecules; 0.03 eV in the final-state part alone). In tests on a few insulators and semiconductors, a line moved by 0.03 eV on average and 0.16 at most with the holes twice as far apart, at the same coverage (21 holes, in PBEsol); by 0.03 eV on average and 0.10 at most with a thicker slab (9 holes, in PBEsol); by 0.01 eV on average and 0.08 at most with a finer k-mesh (15 holes, in PBEsol); by 0.03 eV on average and 0.13 at most with a cutoff of 600 eV and exact projectors (9 holes, in r²SCAN). Between our thin slabs of one compound, the distance of the substrate's own lines from each other varies by up to about 0.4 eV (0.7 in SrTiO₃). No shift of a surface species from a free molecule was checked against measurements, and such a one also has the error of the face's vacuum level. The lines are for this coverage, and include the field of the species in the other cells. In three PBEsol tests outside metals, a quarter of the coverage moved a line by 0.14 to 0.37 eV, or 14 to 27% of the species' change to the vacuum level. A line also depends on its structure: bonds 0.02 Å shorter moved one molecule's Hf 4f by 0.22 eV.", "not_calculated": "The lines of 1 further sort of atom in or beside the species.", "substrate": {"about": "Its own lines are of a hole on one atom near the clean slab's middle, which is only 6 Å under its outermost atoms, moved by their initial-state shifts to the mean of that element's atoms there.", "binding_energy_eV": {"Al 2p3/2": {"r²SCAN": 81.35, "HSE06": 81.29, "PBEsol": 80.93}, "O 1s": {"r²SCAN": 538.12, "HSE06": 538.08, "PBEsol": 538.04}}, "electronic_permittivity_in_the_slab's_middle_in_r²SCAN": 3.1, "change_of_the_vacuum_level_from_the_clean_face's_in_r²SCAN_eV": -1.86}, "lines": [{"line": "Zr 3d5/2", "atom": "Zr1", "which_is": "Zr in C6H18N3Zr, bonded to 3 N, and to O and Cl of the surface", "atoms_like_it_with_itself": 1, "bond_lengths_ang": {"N": [2.0, 2.01, 2.29], "surface O": [2.48], "surface Cl": [2.61]}, "height_over_the_clean_face's_outermost_heavy_atom_ang": 0.1, "binding_energy_eV": {"r²SCAN": 188.57, "HSE06": 188.58, "PBEsol": 188.12}, "shifts": [{"from": "free Zr(NMe2)4's Zr bonded to 4 N", "eV": {"r²SCAN": 3.36, "HSE06": 3.36, "PBEsol": 3.19}, "initial-state_part_in_r²SCAN_eV": 4.16, "final-state_part_in_r²SCAN_eV": -0.8}], "in_r²SCAN": {"bader_charge_without_and_with_the_hole_e": [2.35, 2.25], "species'_gain_of_bader_electrons_with_the_hole": 0.26, "correction_for_the_hole's_images_already_included_eV": 2.85}}, {"line": "N 1s", "atom": "N2", "which_is": "N in C6H18N3Zr, bonded to 2 C and Zr, and to Al of the surface", "atoms_like_it_with_itself": 1, "bond_lengths_ang": {"C": [1.49, 1.49], "Zr": [2.29], "surface Al": [1.88]}, "height_over_the_clean_face's_outermost_heavy_atom_ang": -0.3, "binding_energy_eV": {"r²SCAN": 405.82, "HSE06": 405.95, "PBEsol": 405.82}, "shifts": [{"from": "free Zr(NMe2)4's N bonded to 2 C and Zr", "eV": {"r²SCAN": 2.97, "HSE06": 3.07, "PBEsol": 2.81}, "initial-state_part_in_r²SCAN_eV": 3.65, "final-state_part_in_r²SCAN_eV": -0.68}], "in_r²SCAN": {"bader_charge_without_and_with_the_hole_e": [-1.49, -1.31], "species'_gain_of_bader_electrons_with_the_hole": 0.18, "correction_for_the_hole's_images_already_included_eV": 2.74}}, {"line": "C 1s", "atom": "C3", "which_is": "C in C6H18N3Zr, bonded to 3 H and N", "atoms_like_it_with_itself": 6, "bond_lengths_ang": {"H": [1.09, 1.09, 1.1], "N": [1.45]}, "height_over_the_clean_face's_outermost_heavy_atom_ang": 2.3, "binding_energy_eV": {"r²SCAN": 292.42, "HSE06": 292.43, "PBEsol": 292.29}, "shifts": [{"from": "free Zr(NMe2)4's C bonded to 3 H and N (the mean of 8 such atoms, at 290.89 eV in r²SCAN, which lie from 290.81 to 290.98)", "eV": {"r²SCAN": 1.53, "HSE06": 1.51, "PBEsol": 1.43}, "initial-state_part_in_r²SCAN_eV": 2.35, "final-state_part_in_r²SCAN_eV": -0.82}], "in_r²SCAN": {"bader_charge_without_and_with_the_hole_e": [0.38, -0.75], "species'_gain_of_bader_electrons_with_the_hole": 0.13, "range_of_the_like_atoms'_initial-state_shifts_from_this_one_eV": [-0.42, 0.26], "correction_for_the_hole's_images_already_included_eV": 2.98}}, {"line": "N 1s", "atom": "N4", "which_is": "N in C6H18N3Zr, bonded to 2 C and Zr", "atoms_like_it_with_itself": 2, "bond_lengths_ang": {"C": [1.45, 1.46], "Zr": [2.01]}, "height_over_the_clean_face's_outermost_heavy_atom_ang": 1.7, "binding_energy_eV": {"r²SCAN": 404.91, "HSE06": 404.94, "PBEsol": 405.0}, "shifts": [{"from": "free Zr(NMe2)4's N bonded to 2 C and Zr", "eV": {"r²SCAN": 2.07, "HSE06": 2.07, "PBEsol": 1.99}, "initial-state_part_in_r²SCAN_eV": 3.01, "final-state_part_in_r²SCAN_eV": -0.94}], "in_r²SCAN": {"bader_charge_without_and_with_the_hole_e": [-1.26, -1.2], "species'_gain_of_bader_electrons_with_the_hole": 0.16, "range_of_the_like_atoms'_initial-state_shifts_from_this_one_eV": [0.0, 0.09], "correction_for_the_hole's_images_already_included_eV": 2.9}}, {"line": "O 1s", "atom": "O5", "which_is": "surface O bonded to 3 Al, and to Zr of the species", "atoms_like_it_with_itself": 1, "bond_lengths_ang": {"Al": [1.76, 1.9, 2.27], "species Zr": [2.48]}, "height_over_the_clean_face's_outermost_heavy_atom_ang": -2.4, "binding_energy_eV": {"r²SCAN": 538.18, "HSE06": 538.18, "PBEsol": 538.08}, "shifts": [{"from": "the substrate's own line", "eV": {"r²SCAN": 0.06, "HSE06": 0.1, "PBEsol": 0.04}, "initial-state_part_in_r²SCAN_eV": 0.54, "final-state_part_in_r²SCAN_eV": -0.48}], "in_r²SCAN": {"bader_charge_without_and_with_the_hole_e": [-1.64, -0.95], "correction_for_the_hole's_images_already_included_eV": 2.62}}, {"line": "Al 2p3/2", "atom": "Al6", "which_is": "surface Al bonded to 3 O, and to N of the species", "atoms_like_it_with_itself": 1, "bond_lengths_ang": {"O": [1.72, 1.72, 1.83], "species N": [1.88]}, "height_over_the_clean_face's_outermost_heavy_atom_ang": -2.2, "binding_energy_eV": {"r²SCAN": 81.06, "HSE06": 81.05, "PBEsol": 80.73}, "shifts": [{"from": "the substrate's own line", "eV": {"r²SCAN": -0.29, "HSE06": -0.24, "PBEsol": -0.2}, "initial-state_part_in_r²SCAN_eV": -0.37, "final-state_part_in_r²SCAN_eV": 0.08}], "in_r²SCAN": {"bader_charge_without_and_with_the_hole_e": [2.46, 2.91], "correction_for_the_hole's_images_already_included_eV": 2.62}}, {"line": "Cl 2p3/2", "atom": "Cl7", "which_is": "surface Cl bonded to Al, and to Zr of the species", "atoms_like_it_with_itself": 1, "bond_lengths_ang": {"Al": [2.23], "species Zr": [2.61]}, "height_over_the_clean_face's_outermost_heavy_atom_ang": -0.1, "binding_energy_eV": {"r²SCAN": 206.83, "HSE06": 206.87, "PBEsol": 206.69}, "in_r²SCAN": {"bader_charge_without_and_with_the_hole_e": [-0.76, -0.02], "correction_for_the_hole's_images_already_included_eV": 2.73}}, {"line": "Al 2p3/2", "atom": "Al8", "which_is": "surface Al bonded to 3 O and 2 Cl", "atoms_like_it_with_itself": 1, "bond_lengths_ang": {"O": [1.77, 1.79, 2.03], "Cl": [2.26, 2.31]}, "height_over_the_clean_face's_outermost_heavy_atom_ang": -1.9, "binding_energy_eV": {"r²SCAN": 81.41, "HSE06": 81.38, "PBEsol": 81.03}, "shifts": [{"from": "the substrate's own line", "eV": {"r²SCAN": 0.06, "HSE06": 0.09, "PBEsol": 0.1}, "initial-state_part_in_r²SCAN_eV": 0.06, "final-state_part_in_r²SCAN_eV": 0.0}], "in_r²SCAN": {"bader_charge_without_and_with_the_hole_e": [2.47, 2.78], "correction_for_the_hole's_images_already_included_eV": 2.62}}], "agreement_of_the_functionals": {"shifts_whose_sign_they_agree_on": 5, "shifts_whose_sign_they_disagree_on": 0, "other_shifts_within_0.1_eV_of_zero_in_one_or_more": 2, "their_mean_span": "0.12 eV, or 8% of the shifts' mean size"}, "clean_face's_top_atoms'_binding_energies_in_r²SCAN_eV": ["Cl bonded to Al, 0.0 Å deep: 205.65", "Al bonded to 3 O and Cl, 2.1 Å deep: 81.21", "O bonded to H and 3 Al, 2.6 Å deep: 540.58", "Al bonded to 6 O, 3.6 Å deep: 81.09", "O bonded to 3 Al, 2.8 Å deep: 537.76"], "structure": {"about": "In Å, with z along the outward normal. The atoms with lines are numbered, and the rest of the species and the slab's nearest atoms follow.", "cell_ang": [[12.576, 0.0, 0.0], [-6.288, 10.891, 0.0], [0.0, 0.0, 26.0]], "atoms": ["Zr1 0.00 0.00 0.00", "N2 -1.65 -1.56 -0.35", "C3 1.48 -1.58 2.23", "N4 -0.81 0.87 1.62", "O5 0.48 0.23 -2.43", "Al6 -1.75 -1.65 -2.23", "Cl7 1.66 2.01 -0.16", "Al8 -2.63 3.11 -1.92", "N 1.48 -1.02 0.89", "C 2.86 -0.79 0.46", "H 1.88 -0.86 2.95", "H 0.48 -1.86 2.55", "H 2.10 -2.48 2.25", "H 2.90 -0.53 -0.61", "H 3.46 -1.69 0.61", "H 3.31 0.03 1.02", "C -0.82 2.23 2.13", "C -1.38 -0.02 2.63", "H -0.28 2.90 1.47", "H -0.36 2.26 3.12", "H -1.85 2.60 2.22", "H -1.38 -1.06 2.31", "H -0.81 0.04 3.56", "H -2.42 0.27 2.84", "C -3.01 -1.18 0.10", "C -1.31 -2.91 0.20", "H -3.27 -0.18 -0.25", "H -3.77 -1.88 -0.25", "H -3.08 -1.18 1.19", "H -0.31 -3.20 -0.10", "H -1.37 -2.90 1.29", "H -2.02 -3.66 -0.15", "O -2.15 -0.09 -2.83", "O -0.30 -2.35 -2.82", "Al 1.75 1.44 -2.31", "O -3.03 4.55 -2.87", "O -1.24 2.38 -2.78", "O -3.10 -2.79 -2.68", "Al 0.84 -1.22 -3.60", "H -3.68 -2.94 -1.90", "O -4.02 1.95 -2.85", "H 4.44 -1.36 -1.93", "H -4.47 1.84 -1.98", "Cl -3.78 2.30 -0.16", "Al -1.06 0.91 -3.95", "Cl -1.43 4.28 -0.33", "H -0.85 4.82 -1.86", "O 2.42 -1.71 -2.80", "Cl 2.43 -3.90 -0.15", "H 0.85 -4.50 -1.97", "O 3.27 0.80 -2.82", "O -0.57 -0.68 -4.90", "Cl -4.98 -4.45 -0.14", "O 1.88 -0.21 -4.88", "H 3.47 3.35 -1.94", "Cl 5.28 4.50 -0.06"]}, "run_times": ["the ground state of a slab in VASP, in PBEsol and then r²SCAN and then HSE06, with its answer to a field (195 atoms): 2,452 s on 16 vCPUs (Intel Xeon).", "a core hole of a slab in VASP, in PBEsol and then r²SCAN and then HSE06, 8 runs (195 atoms): 1,496 to 2,165 s each on 16 vCPUs (AMD EPYC, Intel Xeon)."]}